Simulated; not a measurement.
{"formula": "PbYCuTe3", "space_group": "Cmcm", "property": "refractive index and optical absorption", "method": {"name": "r²SCAN+rVV10 by independent particles, moved to HSE06's gap, without excitons, local fields, phonons or spin–orbit coupling", "program": "dft", "known_error": "In our tests on 54 crystals with direct gaps over 1.2 eV, it missed the refractive index measured below the gap by 3% on average, while Abbe numbers were about a quarter too high, and absorption near the edge was often only half the measured."}, "notes": ["If p, d or f levels of Pb and Te form a band edge, spin–orbit coupling mixes them, which can brighten a weak or forbidden transition, though not one that parity forbids, and can shrink the spread between polarisations.", "The onsets share the error of HSE06's gap. In our tests on 56 compounds of Tl, Pb or Bi, HSE06 without spin–orbit coupling missed the measured gap by 0.5 eV on average, and was usually too wide.", "Coordinates of k are in the reciprocal axes of the conventional cell.", "The remaining notes are on the crystal's structure and ground state.", "r²SCAN+rVV10 puts Cu's and Ag's filled d levels too high, so such a compound's gap is typically 0.6 to 1.1 eV too narrow, and can close.", "With spin–orbit coupling a gap in r²SCAN+rVV10 is usually too narrow, so it needn't be nearer the real one than the gap without."], "caution": "Some of these results are doubtful; see the notes after them.", "values": {"refractive_index_at_long_wavelengths": 3.47, "electronic_permittivity": 12.1, "refractive_index_at_589_nm": 4.5, "refractive_index_at_589_nm_by_polarisation": {"along a": 4.71, "along b": 4.37, "along c": 4.43}, "birefringence_at_long_wavelengths": 0.208, "birefringence_at_589_nm": 0.339, "abbe_number": null, "onset_of_direct_absorption_at_1_per_μm_eV": 1.77, "onset_above_band_gap_eV": 0.67, "onset_of_direct_absorption_at_10_per_μm_eV": 2.25, "direct_absorption_at_589_nm_per_μm": 5.2, "efficiency_of_an_ideal_solar_cell_0.5_μm_thick_by_direct_absorption_percent": 15.7}, "structure": {"cell": {"a": 4.27, "b": 14.411, "c": 11.209}, "sites": [["Pb", "4c", 0, 0.2386, 0.25], ["Y", "4a", 0, 0, 0], ["Cu", "4c", 0, 0.5299, 0.25], ["Te", "4c", 0, 0.9178, 0.25], ["Te", "8f", 0, 0.3565, 0.5663]], "relaxed_in": "r²SCAN+rVV10", "starting_structure": "a calculated one from the Open Quantum Materials Database"}, "ground_state": {"method": "r²SCAN+rVV10", "program": "dft", "energy_above_hull_meV_per_atom": 22, "magnetic_order": "none"}, "notes_on_the_results": {"notes": ["Every transition is moved up by 0.41 eV, which makes the least direct gap 1.56 eV, as in HSE06. The band gap in HSE06 is 1.10 eV, and without phonons nothing is absorbed between the two.", "The transition across r²SCAN+rVV10's least direct gap, at the zone-boundary point k = (0, 1, 0), is weak: its Kane energy 2|p|²/m is 0.35 eV, as a mean over polarisations (1.1 along a, 0.00 along b and 0.00 along c). The first transition at that point whose mean Kane energy is 1 eV or more lies 0.76 eV higher.", "Some polarisation reaches 1 per μm at 1.62 eV, and at 1.93 eV all of them do, a spread of 0.31 eV. By axis, it is first reached at 1.62 eV along a, 1.93 eV along b and 1.77 eV along c.", "Up to 9 eV, the mean ε₂, smoothed by 0.1 eV, has a peak of 24 at 3.1 eV.", "Light of 589 nm lies above the direct gap, so the index there is the real part of a complex one, which we haven't tested and which can change fast with the wavelength. The mean index rises by 0.8024 from 656 to 486 nm, for an Abbe number of 4.4, which doesn't count, since the crystal absorbs at or near those wavelengths.", "Sunlight (AM1.5G) offers 44.3 mA/cm² above the band gap of 1.10 eV, of which a film 500 nm thick on a mirror, with no reflection at its front, absorbs 21.6 by direct transitions. With only the radiative loss of a perfect absorber with that gap, a film's efficiency would be 15.7%. With so indirect a gap a real film also absorbs with a phonon's help, as silicon does, and could be far more efficient.", "Spin–orbit coupling, which is left out, narrows the least direct gap by 0.32 eV, and may move the onsets by as much. The absorption at 589 nm could then be much stronger. A solar cell's efficiency could be far from this one."]}, "run_times": {"this_property": ["HSE06 single point with band energies (12 atoms, 81 k-points, bands at 5 k-points): 69 s on 16 vCPUs (Intel Xeon).", "HSE06 single point (12 atoms, 81 k-points): 49 s on 16 vCPUs (Intel Xeon).", "r²SCAN+rVV10 single point with independent-particle optics (12 atoms, 96 k-points, 164 bands, k·p interpolation between the k-points): 57 s on 4 vCPUs (AMD EPYC).", "r²SCAN+rVV10 single point with independent-particle optics (12 atoms, 96 k-points, 1 k-point for the optics, 30 empty bands): 27 s on 4 vCPUs (AMD EPYC).", "Together these used 37 vCPU-minutes."]}}